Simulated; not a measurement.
{"formula": "Ca2MgWN4", "space_group": "Pmn2_1", "property": "Seebeck coefficient against doping and temperature", "of": {"carriers": "holes"}, "method": {"name": "Boltzmann equation at a constant relaxation time, on r²SCAN's bands with spin–orbit coupling", "program": "The DFT code and BoltzTraP2 26.3.1", "known_error": "In our only tests with gaps over 1 eV in r²SCAN, on three oxides and TiCoSb, whose gaps reach 2.2 eV, it fell short of all 14 measured coefficients, typically by a third."}, "notes": ["BoltzTraP2 interpolated the bands from 133 k-points that symmetry leaves distinct, and misses further points near the edges by about 1 meV.", "Each mass is that of one parabolic band with as many holes and the same conductivity or Seebeck coefficient.", "The values without an axis are for grains of all orientations side by side.", "While one sign of carrier conducts, the coefficient depends on how the relaxation time changes with energy, and not on its length. The second set of values has scattering in proportion to the density of states, which in doped crystals missed measurements by more, nearly always falling short, and sometimes had the wrong sign.", "Doping only moves the Fermi level in the static crystal's bands, which is crude at 10²¹ per cm³. Phonon drag and polarons are left out, and whether the crystal can be so doped or so heated isn't calculated.", "The remaining notes are on the crystal's structure and ground state.", "The gap in r²SCAN is typically 20 to 30% too narrow, by our tests."], "caution": "Some of these results are doubtful; see the notes after them.", "values": {"net_doping_per_cm3": [1e+18, 1e+19, 1e+20, 1e+21], "seebeck_coefficient_microvolt_per_K": {"300 K": [629, 431, 238, 83], "600 K": [725, 526, 330, 151], "900 K": [780, 582, 384, 195]}, "seebeck_coefficient_with_scattering_by_density_of_states_microvolt_per_K": {"300 K": [576, 378, 187, 29], "600 K": [660, 461, 265, 80], "900 K": [714, 516, 318, 127]}, "seebeck_coefficient_by_axis_microvolt_per_K": {"a": {"300 K": [649, 451, 256, 105], "600 K": [756, 558, 362, 183], "900 K": [820, 622, 424, 235]}, "b": {"300 K": [627, 429, 236, 83], "600 K": [725, 526, 330, 152], "900 K": [779, 580, 383, 193]}, "c": {"300 K": [628, 430, 236, 77], "600 K": [715, 517, 320, 138], "900 K": [767, 569, 371, 180]}}, "conductivity_over_relaxation_time_1e18_per_ohm_m_s": {"300 K": [0.011, 0.11, 1.1, 8.3], "600 K": [0.008, 0.08, 0.79, 6.6], "900 K": [0.0058, 0.057, 0.57, 5.0]}, "conductivity_over_relaxation_time_by_axis_1e18_per_ohm_m_s": {"a": {"300 K": [0.0029, 0.029, 0.29, 2.7], "600 K": [0.0026, 0.026, 0.26, 2.4], "900 K": [0.0022, 0.022, 0.22, 2.0]}, "b": {"300 K": [0.018, 0.18, 1.7, 13], "600 K": [0.013, 0.13, 1.3, 11], "900 K": [0.0094, 0.094, 0.92, 8.1]}, "c": {"300 K": [0.012, 0.12, 1.2, 8.9], "600 K": [0.0085, 0.084, 0.82, 6.6], "900 K": [0.0057, 0.057, 0.56, 4.8]}}, "fermi_level_below_the_valence_band_top_eV": {"300 K": [-0.13, -0.07, 0.0, 0.1], "600 K": [-0.32, -0.2, -0.08, 0.07], "900 K": [-0.54, -0.36, -0.18, 0.01]}, "conductivity_mass_in_electron_masses": {"300 K": [2.6, 2.6, 2.6, 3.4], "600 K": [3.5, 3.5, 3.6, 4.3], "900 K": [4.9, 4.9, 5.0, 5.7]}, "seebeck_mass_in_electron_masses": {"300 K": [2.9, 2.9, 2.9, 2.9], "600 K": [3.0, 3.0, 3.0, 3.1], "900 K": [3.1, 3.1, 3.1, 3.1]}, "highest_power_factor_over_relaxation_time_1e10_W_per_m_K2_s": {"300 K": 7.1, "600 K": 15, "900 K": 19}, "doping_at_that_power_factor_per_cm3": {"300 K": 3e+20, "600 K": 8e+20, "900 K": 1e+21}, "seebeck_coefficient_at_that_power_factor_microvolt_per_K": {"300 K": 155, "600 K": 164, "900 K": 195}, "gap_of_these_bands_eV": 2.98}, "structure": {"cell": {"a": 7.071, "b": 6.418, "c": 5.427}, "sites": [["Ca", "4b", 0.2471, 0.1762, 0], ["Mg", "2a", 0, 0.3476, 0.4828], ["W", "2a", 0, 0.6616, 0.9754], ["N", "2a", 0, 0.3936, 0.104], ["N", "2a", 0, 0.6379, 0.6376], ["N", "4b", 0.2273, 0.8069, 0.0517]], "relaxed_in": "r²SCAN", "starting_structure": "a calculated one from the Alexandria database"}, "ground_state": {"method": "r²SCAN", "program": "dft", "energy_above_hull_meV_per_atom": 35, "magnetic_order": "none"}, "notes_on_the_results": {"notes": ["The bands have a gap of 2.98 eV, against a gap of 2.99 eV without spin–orbit coupling.", "Within 0.3 eV of their top, the valence bands have maxima at the zone-boundary point k = (0, 0.5, 0) (one valley), at the zone-boundary point k = (0.5, 0.5, 0) (one valley, 0.09 eV lower) and at the zone-boundary point k = (0, 0.5, 0) (one valley, 0.18 eV lower). Here k is in the reciprocal axes of the conventional cell. Valleys with a barrier of under 15 meV between them count as one.", "The highest power factor is sought among the dopings of 10¹⁷ to 10²¹ per cm³ that give the coefficient the carriers' own sign, and leave the Fermi level within 0.5 eV of the gap. At 900 K it is still rising at one of those limits."]}, "run_times": {"this_property": ["r²SCAN+SOC single point with band energies, 3 runs (16 atoms, 48 k-points): from 17 s (bands at 4 k-points) to 2.7 min (bands at 126 k-points) on 16 vCPUs (Intel Xeon), summing to 3.7 min.", "BoltzTraP2, band interpolation and Boltzmann transport (16 atoms, 28 bands, 133 irreducible k-points): 8 s on 4 vCPUs (AMD EPYC).", "BoltzTraP2, band interpolation and search for valleys (16 atoms, 28 bands, 133 irreducible k-points): 3 s on 4 vCPUs (AMD EPYC).", "Together these used 60 vCPU-minutes."]}}